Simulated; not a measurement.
{"formula": "AgMnO4", "space_group": "P2_1/c", "property": "point defect", "of": {"defect": "O vacancy", "site": ["O", "4e", 0.1973, 0.646, 0.0892]}, "method": {"name": "HSE06 supercell at one k-point, with the atoms held where r²SCAN left them after a search in PBEsol, and corrected for its size", "program": "VASP 6.6.1, with our DFT code for the band gap and the permittivities, and pydefect 0.10.1 for the correction", "known_error": "Seven anion vacancies' levels were 0.5 eV from measured ones on average."}, "notes": ["The remaining notes are on the crystal's structure and ground state.", "r²SCAN puts Cu's and Ag's filled d levels too high, so such a compound's gap is typically 0.8 to 1.5 eV too narrow, and can close."], "caution": "Some of these results are doubtful; see the notes after them.", "structure": {"cell": {"a": 5.568, "b": 8.269, "c": 8.687, "beta": 126.11}, "sites": [["Ag", "4e", 0.0986, 0.0395, 0.343], ["Mn", "4e", 0.3915, 0.6884, 0.6532], ["O", "4e", 0.1973, 0.646, 0.0892], ["O", "4e", 0.23, 0.5612, 0.4826], ["O", "4e", 0.2818, 0.2264, 0.788], ["O", "4e", 0.4212, 0.6152, 0.8369]], "relaxed_in": "r²SCAN", "starting_structure": "a measured one from the Crystallography Open Database"}, "values": {"stable_charges": null, "transition_levels": null}, "ground_state": {"method": "r²SCAN", "program": "our DFT code", "energy_above_hull_meV_per_atom": 75, "magnetic_order": "none"}, "notes_on_the_results": {"notes": ["Charges from +2 to 0 were calculated, in a supercell of 96 atoms whose images lie 11.1 Å apart. There, at one mean-value k-point, away from Γ, VASP relaxed seven defect structures with PBEsol, and then, with r²SCAN, the best at each charge that the defect held. A relaxation stops, often at its first step in the second functional, once it is predicted to gain under 4 meV more in the first or 8 meV in the second, and that gain is counted. One that runs out of steps may have up to 50 meV left. The size correction (after Kumagai and Oba) uses a static permittivity of 9.5 to 12.7 by axis. Of three sites it is on the one that is lowest at a charge of +2, by 1.30 and 1.37 eV in PBEsol. Its other charges were started only there, and on another site its levels may differ. Of the four sites that O has, only three were calculated.", "VASP then ran HSE06 on three of the defect's structures and on the perfect cell, with the atoms held. Those are the states that were stable in r²SCAN or might become so, and the hybrid hasn't tested any other charge. The valence-band top is the perfect cell's highest level, moved by r²SCAN's step from its k-point to the true top, and the gap of 1.4 eV is HSE06's by our DFT code.", "Its levels in HSE06 aren't settled, since not every run finished soundly.", "Counting from the valence-band top, the study from r²SCAN's energies, in the same gap, has (+2/+1) at 0.26 eV; (+1/0) at 1.28 eV. Not all of that study's levels are settled.", "These further numbers aren't settled. By HSE06's own states, at +2 and +1, the charge is +1 throughout the gap.", "Another form of this crystal is 5 meV per atom lower, so this one may be unstable to a distortion that this supercell can't hold."]}, "run_times": {"this_property": ["Our DFT code, r²SCAN single point (24 atoms, 36 k-points): 14 s on 4 vCPUs (Intel Xeon 6975P-C).", "Our DFT code, HSE06 single point with band energies (24 atoms, 54 k-points, bands at 2 k-points): 3.3 min on 16 vCPUs (AMD EPYC).", "Our DFT code, r²SCAN single point with band energies (24 atoms, 60 k-points, bands at 4 k-points): 20 s on 16 vCPUs (Intel Xeon).", "Our DFT code, r²SCAN DFPT Γ-point phonons, permittivity and Born charges with their ground state (24 atoms, 120 k-points, further k-points of its own for the field's response): 10 min on 16 vCPUs (Intel Xeon).", "pydefect, finite-size charge corrections, 9 runs: 2 to 3 s each on 4 vCPUs, summing to 24 s.", "Its runs, timed or not, include those on the perfect crystal, and the semilocal search for the defect's structures."]}}